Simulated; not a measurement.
{"formula": "Eu2Au6Al3", "space_group": "R-3c", "property": "plasma frequency and Fermi velocity", "method": {"name": "r²SCAN", "program": "The DFT code and BoltzTraP2 26.3.1", "known_error": "In our tests on 28 metals, its plasma frequencies missed the measured ones by 13% in the median and were mostly too high, most of all in the magnets Fe and FeSn, at 1.7 and 2.6 times the measured."}, "notes": ["BoltzTraP2 interpolated the bands from 1024 irreducible k-points. The sums over the Fermi surface are at 300 K, without spin–orbit coupling. The plasma frequency is Drude's, unscreened. All electrons are taken to have one mean free path λ, which isn't calculated. Correlations that make electrons heavier are left out.", "These are the figures of the magnetic order that is given, and can change much with that order.", "The remaining notes are on the crystal's structure and ground state.", "r²SCAN puts Eu's filled 4f levels too high, which narrows the gap of a compound of divalent Eu or closes it, and its volume can be 5% too small.", "r²SCAN can choose the wrong magnetic order in a metal."], "caution": "The crystal's structure or ground state is in some doubt; see the notes after the results.", "structure": {"cell": {"a": 8.402, "c": 21.732}, "sites": [["Eu", "12c", 0, 0, 0.0894], ["Au", "36f", 0.0185, 0.3724, 0.3486], ["Al", "18e", 0.1931, 0, 0.25]], "relaxed_in": "r²SCAN", "starting_structure": "a calculated one from the Materials Project"}, "values": {"plasma_frequency_eV": 3.02, "rms_fermi_velocity_1e5_m_per_s": 3.61, "resistivity_times_mean_free_path_1e-16_ohm_m2": 22.9, "lowest_plasma_frequency_eV": 2.74, "highest_plasma_frequency_eV": 3.15, "resistivity_times_mean_free_path_along_best_axis_1e-16_ohm_m2": 21.0, "resistivity_times_mean_free_path_along_worst_axis_1e-16_ohm_m2": 27.8, "spin_polarisation_of_current_percent": -26}, "ground_state": {"method": "r²SCAN", "program": "dft", "energy_above_hull_meV_per_atom": 0, "magnetic_order": "ferromagnetic", "kind_of_order_is_decided_in_this_method": false}, "notes_on_the_results": {"notes": ["The plasma frequency is 3.15 eV in the ab plane and 2.74 along c, with a root mean square of 3.02.", "The resistivity times λ is 21.0 × 10⁻¹⁶ Ω m² in the ab plane and 27.8 along c, with a harmonic mean of 22.9.", "The mean plasma frequency is 1.84 eV for the majority spin and 2.39 eV for the minority spin, which add in squares. In these sums the two spins have 0.37 and 0.17 states per eV and atom, with root-mean-square velocities of 2.66 and 5.11 × 10⁵ m/s. With one relaxation time, the current's spin polarisation is 26%, in favour of the minority spin.", "The remaining notes are on the crystal's structure and ground state.", "The magnetic order is undecided, since the lowest states are too close to rank with confidence.", "Spin–orbit coupling takes the ground state's density of states at the Fermi level from 0.56 to 0.71 per eV per atom. So large a change may come from a sharp peak, and is then unreliable."]}, "run_times": {"this_property": ["r²SCAN single point with band energies, 17 runs (22 atoms, 6×6×6 k-mesh, spin-polarised): from 43 s (bands at 32 k-points) to 2.1 min (bands at 160 k-points) on 16 vCPUs (AMD EPYC), summing to 27 min.", "BoltzTraP2, band interpolation and Boltzmann transport, 5 runs (22 atoms): from 6 s (39 bands, 32 irreducible k-points) to 14 s (41 bands, 1,024 irreducible k-points) on 4 vCPUs (AMD EPYC), summing to 44 s.", "Together these used 7.2 vCPU-hours."]}}